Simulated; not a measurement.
{"series": "Guests making the same hops into vacancies of amorphous Ti₄₂C₁₇N₄₁, in which only the guest changes", "guest": "Ru", "host": "amorphous Ti₄₂C₁₇N₄₁", "what": "One Ru atom on a site of Ti, hopping into a vacancy of that site's element beside it. A real glass needn't diffuse by vacancies, which can close up, above all when it's warm.", "method": "Plane-wave PAW DFT in our DFT code, in neutral cells at the host's own lattice, with a Gaussian smearing of 0.1 eV and no vibrational terms. r²SCAN relaxed the atoms to about 0.025 eV/Å, and ran climbing-image elastic bands to 0.06, at the one k-point (¼, ¼, ¼) and without the program's default test that a top has only one unstable direction. Its energies are single points with a search for lower electronic states, on a shifted 2×2×2 mesh, with a smooth cutoff centred on 510 eV, and are extrapolated to no smearing. PBEsol and RPBE have the same structures, scaled to the host's volume in that functional, with no relaxation or search of their own, so a very low barrier can come out negative. They start from r²SCAN's state, or for a foreign guest from V to Ni afresh, with a moment on it.", "search": "The learned potential PET-MAD-S 1.6 tried 24 random vacancies, each with up to three of its nearest like atoms. 22 stayed open at both ends of a hop with a barrier, and each took its easiest such hop. r²SCAN ran 12 of them for the host's own atom, and these are among those that it confirmed. So they aren't a fair sample of all its sites, and probably favour that atom over a guest. A guest starts from that atom's band. The potential also relaxed three bowed paths for it, and r²SCAN ran the lowest that went another way, if that was about as low. Other neighbours' hops, and the vacancy's way back round the guest, weren't tried.", "definitions": "The substitution energy is that of exchanging a host atom for the guest, with both elements as reservoirs. It and the binding count from any lower state to which the host relaxed once its atom was put back (host_settled_by_eV). A vacancy's formation energy is against its own element too. The binding is positive where the guest makes the vacancy cheaper to form. The barrier is the path's top over its start. The activation over the host's own atom is the guest's barrier, less that atom's on the same hop and less the binding. An element's reference is its crystal, relaxed in each functional: hexagonal close-packed Ru; hexagonal close-packed Ti. A rate is (kT/h) exp(−barrier/kT), with that prefactor assumed, for a guest that is already at the start. It ignores the hop back, and so is no rate of diffusion. Neighbours lie within 0.45 Å of the sum of the two covalent radii. Charges and volumes are Bader's, and are null where the program warned of unstable basins at or beside the guest, and for Be, whose charges proved erratic. Moments are Hirshfeld's, and in a host that is otherwise no magnet a small one on the cell alone may be an artefact. atoms_near lists those within 3.6 Å of the guest, by their x, y and z from it in Å. band is at the one k-point, and gives each image's distance of the guest from its start in Å, and its energy in eV. Of the other bands, an unfinished one was usually stopped as too high, so its top is no saddle, and one to no well ends under 0.05 eV below its top. band's_warnings are the program's own codes. estimated_change_at_a_relaxed_volume_eV comes from the pressures and the bulk modulus, and isn't included in any value.", "lab_check": "This sort of host hasn't been checked. In metallic glasses, changes between guests in the main method's mean activation over the host's own atom missed those in measured activation energies of diffusion by 105% of their size.", "known_errors": "Sites differ, and one guest's barriers in one host scatter by a median 60% of their mean. A missed path leaves a barrier too high. Twice as many bowed paths from another seed moved 48 barriers by a mean of 0.000 eV (0.0% of their mean size). Going from the one k-point to the mesh moved 1309 barriers of voids and vacancies by a mean of 0.05 eV (5% of their mean size), and a 3×3×3 mesh then moved 16 voids' barriers by a mean of 0.02 eV (1% of their mean size). VASP's r²SCAN, on the same structures, differed from 23 barriers by a mean of 0.005 eV (0.5% of their mean size). The test of a top's order left 13 voids' barriers unchanged, 12 of them in metallic glasses. Three more, in trial cells of nitrides, gave no comparison, as the repeat found a lower start. No larger cell was tried.", "the_host": {"cells": "3 periodic cells with no surface, chosen from four or five for a low energy and no strong Bragg peak, though so small a cell can be partly ordered or demixed. Learned potentials quenched them from the melt (NEP89, under 1 GPa, at about 100 K/ps; PET-MAD-S 1.6 at about 800 K/ps), with springs to keep hot anions from pairing. The learned PET-MAD-S 1.6 annealed each briefly and kept whichever of 380 or more local disturbances, swaps of unlike atoms among them, lowered it, and r²SCAN relaxed it to about zero stress. Such a glass can still settle further, and a deposited film can be more porous, less pure or crystalline.", "atoms_in_a_cell": {"C": 20, "N": 50, "Ti": 50}, "in_r²SCAN_without_spin": {"density_g_cm3": 4.28, "one_cell's_rough_bulk_modulus_GPa": 150, "states_at_the_Fermi_level_per_eV_and_atom": 0.25, "mean_Bader_charges_e": {"C": -0.75, "N": -1.59, "Ti": 1.89}}}, "over_the_hops": {"on_Ti_sites": {"substitution_energy_eV": {"count": 4, "mean": {"r²SCAN": 3.87, "PBEsol": 3.75, "RPBE": 3.52}, "r²SCAN's_range": [3.4, 4.23], "r²SCAN's_standard_error": 0.2, "methods'_agreement_beyond_0.05_eV": {"on_each_member's_sign": {"agree": 4, "disagree": 0}, "on_each_pair's_order": {"agree": 5, "disagree": 0, "too_close_to_tell": 1}}}, "binding_to_the_vacancy_eV": {"count": 4, "mean": {"PBEsol": 0.17, "RPBE": 0.08}, "r²SCAN's_range": [-0.21], "r²SCAN's_standard_error": 0.2, "methods'_agreement_beyond_0.05_eV": {"on_each_member's_sign": {"agree": 2, "disagree": 1, "too_close_to_tell": 1}, "on_each_pair's_order": {"agree": 4, "disagree": 1, "too_close_to_tell": 1}}}, "barrier_eV": {"count": 4, "mean": {"r²SCAN": 1.21, "PBEsol": 1.44, "RPBE": 1.12}, "r²SCAN's_range": [0.86, 1.63], "r²SCAN's_standard_error": 0.16, "methods'_agreement_beyond_0.05_eV": {"on_each_member's_sign": {"agree": 4, "disagree": 0}, "on_each_pair's_order": {"agree": 4, "disagree": 0, "too_close_to_tell": 2}}}, "activation_over_the_host's_own_atom_eV": {"count": 4, "mean": {"PBEsol": -0.11}, "r²SCAN's_range": [-0.43, -0.01], "methods'_agreement_beyond_0.05_eV": {"on_each_member's_sign": {"agree": 2, "disagree": 0, "too_close_to_tell": 2}, "on_each_pair's_order": {"agree": 5, "disagree": 0, "too_close_to_tell": 1}}}}}, "hops": [{"hop": 1, "cell": 1, "between_sites_of": "Ti", "barrier_eV": {"r²SCAN": 1.07, "PBEsol": 1.5, "RPBE": 0.95}, "end_over_start_eV": {"r²SCAN": -0.71, "PBEsol": -0.63, "RPBE": -0.58}, "substitution_energy_eV": {"r²SCAN": 4.23, "PBEsol": 4.21, "RPBE": 3.86}, "binding_to_the_vacancy_eV": {"r²SCAN": -0.21, "PBEsol": 0.13, "RPBE": -0.1}, "activation_over_the_host's_own_atom_eV": {"r²SCAN": -0.43, "PBEsol": -0.27, "RPBE": -0.51}, "barrier_of_the_host's_own_atom_eV": {"r²SCAN": 1.7, "PBEsol": 1.65, "RPBE": 1.57}, "vacancy's_formation_energy_with_no_guest_eV": {"r²SCAN": 4.59, "PBEsol": 5.22, "RPBE": 3.99}, "log10_of_the_hop's_rate_per_s": {"100 °C": {"r²SCAN": -1.5, "PBEsol": -7.4, "RPBE": 0.0, "spread": 7.4}, "400 °C": {"r²SCAN": 5.2, "PBEsol": 1.9, "RPBE": 6.0, "spread": 4.1}}, "in_r²SCAN": {"with_no_vacancy": {"distance_from_the_site_Å": 0.3, "neighbours": {"C": {"count": 1, "shortest_Å": 2.15, "mean_Å": 2.15}, "N": {"count": 4, "shortest_Å": 2.03, "mean_Å": 2.07}, "Ti": {"count": 8, "shortest_Å": 2.57, "mean_Å": 3.01}}, "charge_e": 0.87, "volume_Å³": 14.2, "moment_μB": 0.0}, "at_the_start": {"neighbours": {"C": {"count": 1, "shortest_Å": 2.11, "mean_Å": 2.11}, "N": {"count": 4, "shortest_Å": 1.94, "mean_Å": 2.1}, "Ti": {"count": 7, "shortest_Å": 2.77, "mean_Å": 3.04}}, "charge_e": 0.98, "volume_Å³": 14.4, "moment_μB": 0.0, "atoms_near": "N -0.96 0.78 1.49; N 1.90 0.42 0.24; N -1.74 0.29 -1.12; C 0.39 -1.51 1.43; N 0.81 0.02 -2.26; Ti -0.87 -0.81 -2.50; Ti 2.46 -1.28 0.63; Ti -2.54 1.28 0.23; Ti 0.03 -3.04 0.16; N -0.81 -2.61 -1.50; N 0.96 2.82 -0.92; Ti -0.46 2.78 1.43; Ti 2.42 2.17 0.51; Ti 0.80 1.88 -2.61"}, "at_the_top": {"neighbours": {"C": {"count": 1, "shortest_Å": 1.79, "mean_Å": 1.79}, "N": {"count": 2, "shortest_Å": 1.86, "mean_Å": 1.88}, "Ti": {"count": 7, "shortest_Å": 2.99, "mean_Å": 3.17}}, "charge_e": 0.9, "volume_Å³": 17.5, "moment_μB": 0.6, "cell's_moment_μB": 0.7, "moment's_size_in_each_method_μB": {"r²SCAN": 0.6, "PBEsol": 0.0, "RPBE": 0.3}, "atoms_near": "C -0.54 -1.61 0.57; N -1.52 1.06 -0.07; N 1.69 0.31 -0.84; Ti 1.95 2.16 -0.68; Ti -0.37 -2.81 -1.00; N 1.02 2.72 1.01; Ti -0.98 2.97 0.07; Ti 0.84 -2.37 1.94; Ti -2.42 1.13 1.77; N 2.45 -1.13 1.72; Ti 2.77 -1.21 -1.14; C -0.81 0.64 3.08; Ti -2.26 -2.19 1.46; N 1.64 -2.91 -1.22"}, "moving_most_across_the_top": "the guest", "at_the_end": {"neighbours": {"C": {"count": 2, "shortest_Å": 2.08, "mean_Å": 2.16}, "N": {"count": 4, "shortest_Å": 1.97, "mean_Å": 2.21}, "Ti": {"count": 7, "shortest_Å": 2.73, "mean_Å": 3.02}}, "charge_e": 0.98, "volume_Å³": 13.5, "moment_μB": 0.0}, "jump_Å": 2.22, "neighbours_left_behind": 6, "other_atoms_that_moved_over_1_Å": [], "band": [[0.0, 0.0], [0.1, 0.19], [0.3, 0.5], [1.3, 1.16], [2.2, -0.26], [2.2, -0.43], [2.2, -0.67]], "moved_with_spin": false, "rise_in_the_cell's_pressure_from_start_to_top_GPa": 1.82, "estimated_change_at_a_relaxed_volume_eV": {"barrier": -0.18}}}, {"hop": 2, "cell": 2, "between_sites_of": "Ti", "barrier_eV": {"r²SCAN": 1.29, "PBEsol": 1.46, "RPBE": 1.09}, "end_over_start_eV": {"r²SCAN": 0.57, "PBEsol": 0.84, "RPBE": 0.44}, "substitution_energy_eV": {"r²SCAN": 3.65, "PBEsol": 3.48, "RPBE": 3.33}, "binding_to_the_vacancy_eV": {"r²SCAN": -0.14, "PBEsol": -0.17, "RPBE": -0.17}, "activation_over_the_host's_own_atom_eV": {"r²SCAN": -0.4, "PBEsol": -0.2, "RPBE": -0.42}, "barrier_of_the_host's_own_atom_eV": {"PBEsol": 1.84, "RPBE": 1.67}, "vacancy's_formation_energy_with_no_guest_eV": {"r²SCAN": 3.32, "PBEsol": 3.8, "RPBE": 2.87}, "log10_of_the_hop's_rate_per_s": {"100 °C": {"r²SCAN": -4.5, "PBEsol": -6.9, "RPBE": -1.8, "spread": 5.1}, "400 °C": {"r²SCAN": 3.5, "PBEsol": 2.2, "RPBE": 5.0, "spread": 2.8}}, "in_r²SCAN": {"with_no_vacancy": {"distance_from_the_site_Å": 0.1, "neighbours": {"C": {"count": 1, "shortest_Å": 1.85, "mean_Å": 1.85}, "N": {"count": 4, "shortest_Å": 1.97, "mean_Å": 2.08}, "Ti": {"count": 8, "shortest_Å": 2.74, "mean_Å": 3.1}}, "charge_e": 1.04, "volume_Å³": 12.5, "moment_μB": 0.0}, "at_the_start": {"neighbours": {"C": {"count": 1, "shortest_Å": 1.88, "mean_Å": 1.88}, "N": {"count": 4, "shortest_Å": 1.97, "mean_Å": 2.08}, "Ti": {"count": 7, "shortest_Å": 2.78, "mean_Å": 3.09}}, "charge_e": 1.11, "volume_Å³": 13.0, "moment_μB": 0.0, "cell's_moment_μB": 0.6, "atoms_near": "C -1.28 1.19 -0.70; N -0.67 -1.57 -0.98; N 1.22 0.52 -1.59; N 1.77 -0.47 1.06; N -1.17 -0.47 1.76; Ti -0.30 0.47 -2.73; Ti -1.88 -1.96 0.64; Ti -2.54 0.79 1.24; N 1.17 2.74 0.11; Ti 0.67 -1.52 2.49; C -2.03 2.24 -0.80; Ti 2.56 1.78 -0.86; N 1.97 -2.33 -1.32; N -0.36 -3.12 1.19; Ti 3.17 -1.16 -0.20; Ti 0.17 -3.40 -0.82; Ti -0.46 3.45 0.72"}, "at_the_top": {"neighbours": {"C": {"count": 1, "shortest_Å": 2.1, "mean_Å": 2.1}, "N": {"count": 5, "shortest_Å": 1.97, "mean_Å": 2.24}, "Ti": {"count": 7, "shortest_Å": 2.61, "mean_Å": 3.11}}, "charge_e": 0.97, "volume_Å³": 13.7, "moment_μB": 0.0, "atoms_near": "N -1.37 -1.40 0.09; C -1.06 0.36 -1.77; N -1.57 1.42 0.60; N 1.77 -1.29 -0.28; N 0.10 -1.02 1.97; N 1.36 1.78 -1.28; Ti -0.36 2.47 -0.77; Ti -2.77 -0.07 -0.31; Ti 0.85 -2.72 0.96; N 2.21 1.14 1.81; C -1.97 1.32 -2.13; Ti 3.09 -0.33 0.79; C -0.42 -0.62 3.15; N 0.45 3.21 0.84; Ti -0.43 -0.81 -3.23; Ti -2.07 -1.84 1.91; Ti 2.43 2.45 0.25; Ti -2.30 1.13 2.43; N 1.61 -0.77 -3.12; Ti -1.77 -3.03 -0.77"}, "moving_most_across_the_top": "the guest", "at_the_end": {"neighbours": {"C": {"count": 2, "shortest_Å": 2.4, "mean_Å": 2.5}, "N": {"count": 4, "shortest_Å": 1.98, "mean_Å": 2.12}, "Ti": {"count": 6, "shortest_Å": 2.53, "mean_Å": 2.97}}, "charge_e": 0.84, "volume_Å³": 14.3, "moment_μB": 0.0}, "jump_Å": 2.57, "neighbours_left_behind": 8, "other_atoms_that_moved_over_1_Å": [], "band": [[0.0, 0.0], [0.2, -0.01], [0.2, 0.13], [1.0, 0.85], [1.0, 0.82], [1.5, 1.18], [1.7, 1.29], [2.1, 1.13], [2.2, 0.74], [2.2, 0.64], [2.6, 0.57]], "band's_warnings": ["neb_end_point"], "moved_with_spin": false, "rise_in_the_cell's_pressure_from_start_to_top_GPa": 1.4, "estimated_change_at_a_relaxed_volume_eV": {"barrier": -0.06}}}, {"hop": 3, "cell": 2, "between_sites_of": "Ti", "barrier_eV": {"r²SCAN": 0.86, "PBEsol": 1.02, "RPBE": 0.94}, "end_over_start_eV": {"r²SCAN": -0.97, "PBEsol": -0.82, "RPBE": -0.78}, "substitution_energy_eV": {"r²SCAN": 3.4, "PBEsol": 3.36, "RPBE": 3.07}, "binding_to_the_vacancy_eV": {"r²SCAN": 0.06, "RPBE": 0.0}, "activation_over_the_host's_own_atom_eV": {"r²SCAN": -0.01, "PBEsol": 0.06, "RPBE": 0.11}, "barrier_of_the_host's_own_atom_eV": {"r²SCAN": 0.81, "PBEsol": 0.87, "RPBE": 0.83}, "vacancy's_formation_energy_with_no_guest_eV": {"r²SCAN": 4.2, "PBEsol": 4.57, "RPBE": 3.5}, "log10_of_the_hop's_rate_per_s": {"100 °C": {"r²SCAN": 1.3, "PBEsol": -0.9, "RPBE": 0.2, "spread": 2.2}, "400 °C": {"r²SCAN": 6.7, "PBEsol": 5.5, "RPBE": 6.1, "spread": 1.2}}, "in_r²SCAN": {"with_no_vacancy": {"distance_from_the_site_Å": 0.3, "neighbours": {"C": {"count": 2, "shortest_Å": 2.21, "mean_Å": 2.23}, "N": {"count": 4, "shortest_Å": 2.0, "mean_Å": 2.11}, "Ti": {"count": 8, "shortest_Å": 2.57, "mean_Å": 2.89}}, "charge_e": 0.59, "volume_Å³": 13.3, "moment_μB": 0.0}, "at_the_start": {"neighbours": {"C": {"count": 2, "shortest_Å": 2.15, "mean_Å": 2.21}, "N": {"count": 4, "shortest_Å": 2.02, "mean_Å": 2.13}, "Ti": {"count": 8, "shortest_Å": 2.54, "mean_Å": 2.97}}, "charge_e": 0.64, "volume_Å³": 13.9, "moment_μB": 0.0}, "at_the_top": {"neighbours": {"C": {"count": 1, "shortest_Å": 2.12, "mean_Å": 2.12}, "N": {"count": 3, "shortest_Å": 2.05, "mean_Å": 2.15}, "Ti": {"count": 7, "shortest_Å": 2.62, "mean_Å": 3.01}}, "charge_e": 0.41, "volume_Å³": 17.1, "moment_μB": 0.3, "cell's_moment_μB": 0.4, "moment's_size_in_each_method_μB": {"r²SCAN": 0.3, "PBEsol": 0.0, "RPBE": 0.0}}, "moving_most_across_the_top": "the guest", "at_the_end": {"neighbours": {"C": {"count": 3, "shortest_Å": 2.09, "mean_Å": 2.19}, "N": {"count": 4, "shortest_Å": 2.08, "mean_Å": 2.12}, "Ti": {"count": 6, "shortest_Å": 2.64, "mean_Å": 2.96}}, "charge_e": 0.89, "volume_Å³": 13.1, "moment_μB": 0.0}, "jump_Å": 2.87, "neighbours_left_behind": 10, "other_atoms_that_moved_over_1_Å": [], "band": [[0.0, 0.0], [0.7, 0.12], [1.0, 0.16], [1.6, 0.39], [2.0, 0.86], [2.4, 0.51], [2.6, -0.01], [2.9, -1.0]], "moved_with_spin": false, "rise_in_the_cell's_pressure_from_start_to_top_GPa": -0.61, "estimated_change_at_a_relaxed_volume_eV": {"barrier": 0.01}}}, {"hop": 4, "cell": 3, "between_sites_of": "Ti", "barrier_eV": {"r²SCAN": 1.63, "PBEsol": 1.76, "RPBE": 1.52}, "end_over_start_eV": {"r²SCAN": 0.15, "PBEsol": 0.04, "RPBE": 0.19}, "substitution_energy_eV": {"PBEsol": 3.95, "RPBE": 3.82}, "binding_to_the_vacancy_eV": {"PBEsol": 0.63, "RPBE": 0.61}, "activation_over_the_host's_own_atom_eV": {"PBEsol": -0.02, "RPBE": -0.33}, "barrier_of_the_host's_own_atom_eV": {"r²SCAN": 1.29, "PBEsol": 1.15, "RPBE": 1.25}, "vacancy's_formation_energy_with_no_guest_eV": {"r²SCAN": 3.02, "PBEsol": 3.43, "RPBE": 2.49}, "log10_of_the_hop's_rate_per_s": {"100 °C": {"r²SCAN": -9.1, "PBEsol": -10.8, "RPBE": -7.6, "spread": 3.2}, "400 °C": {"r²SCAN": 1.0, "PBEsol": 0.0, "RPBE": 1.8, "spread": 1.8}}, "in_r²SCAN": {"with_no_vacancy": {"distance_from_the_site_Å": 0.1, "neighbours": {"C": {"count": 3, "shortest_Å": 2.02, "mean_Å": 2.11}, "N": {"count": 4, "shortest_Å": 1.96, "mean_Å": 2.18}, "Ti": {"count": 6, "shortest_Å": 2.65, "mean_Å": 2.93}}, "charge_e": 0.85, "volume_Å³": 13.4, "moment_μB": 0.0}, "at_the_start": {"neighbours": {"C": {"count": 3, "shortest_Å": 2.02, "mean_Å": 2.09}, "N": {"count": 3, "shortest_Å": 2.01, "mean_Å": 2.08}, "Ti": {"count": 6, "shortest_Å": 2.7, "mean_Å": 2.94}}, "charge_e": 0.8, "volume_Å³": 13.8, "moment_μB": 0.0}, "at_the_top": {"neighbours": {"C": {"count": 2, "shortest_Å": 2.01, "mean_Å": 2.02}, "N": {"count": 3, "shortest_Å": 1.93, "mean_Å": 2.18}, "Ti": {"count": 7, "shortest_Å": 2.63, "mean_Å": 3.0}}, "charge_e": 0.74, "volume_Å³": 14.6, "moment_μB": 0.0, "atoms_near": "N 0.45 1.86 0.25; C -1.18 -1.38 0.86; N 1.65 -0.98 -0.60; C -1.47 -1.29 -0.53; N 1.60 -0.33 2.03; Ti 0.75 -2.18 1.25; Ti 0.55 -2.05 -1.73; Ti -1.67 -0.24 -2.21; N -2.24 1.08 1.61; N 0.19 -0.32 -2.96; Ti 1.50 1.87 1.92; Ti -1.10 2.84 0.90; C 0.90 0.10 3.07; Ti -3.11 -0.44 0.98; Ti 3.12 -0.89 0.73; N 0.27 -3.51 -0.16; N 1.90 2.02 -2.23; C -2.83 1.69 -1.40"}, "moving_most_across_the_top": "the guest", "at_the_end": {"neighbours": {"C": {"count": 1, "shortest_Å": 2.28, "mean_Å": 2.28}, "N": {"count": 4, "shortest_Å": 1.98, "mean_Å": 2.09}, "Ti": {"count": 8, "shortest_Å": 2.69, "mean_Å": 2.93}}, "charge_e": 0.55, "volume_Å³": 15.0, "moment_μB": 0.0}, "jump_Å": 2.87, "neighbours_left_behind": 8, "other_atoms_that_moved_over_1_Å": [], "band": [[0.0, 0.0], [0.3, 0.26], [1.0, 0.92], [1.1, 1.04], [1.2, 1.13], [1.5, 1.62], [1.7, 1.5], [1.9, 1.41], [2.4, 1.15], [2.8, 0.53], [2.9, 0.15]], "moved_with_spin": false, "rise_in_the_cell's_pressure_from_start_to_top_GPa": 0.47, "estimated_change_at_a_relaxed_volume_eV": {"barrier": 0.0}}}], "run_times": ["r²SCAN relaxations and elastic bands in our DFT code, for a hop into a vacancy, 8 runs (119 atoms): 29 to 90 s each on one H200.", "searches for lower electronic states, and single points in r²SCAN, PBEsol and RPBE, in our DFT code, 15 runs (119 to 120 atoms): 31 to 98 s each on one H200.", "a search for paths on the learned potential PET-MAD-S 1.6, 4 runs (119 atoms): 611 to 929 s each on 4 vCPUs (AMD EPYC).", "r²SCAN relaxations in our DFT code, of a guest on the host's site, 4 runs (120 atoms): 90 to 141 s each on 8 vCPUs (AMD EPYC).", "r²SCAN relaxation of an element's crystal in our DFT code, 2 runs (2 atoms): 12 s each on 8 vCPUs (AMD EPYC).", "PBEsol relaxation of an element's crystal in our DFT code, 2 runs (2 atoms): 8 to 9 s each on 8 vCPUs (AMD EPYC).", "RPBE relaxation of an element's crystal in our DFT code, 2 runs (2 atoms): 8 s each on 8 vCPUs (AMD EPYC)."]}